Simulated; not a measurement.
{"formula": "YNiAl", "space_group": "Pbcm", "property": "electric field gradients and quadrupole couplings", "method": {"name": "r²SCAN", "program": "our DFT code", "known_error": "In our tests on 74 crystals, 83 quadrupole couplings of various elements lay typically 10% from the measured ones, and within 25% four times in five, though small ones can be far off."}, "notes": ["The gradients are for atoms at rest. Vzz is the tensor's principal value of largest size. A coupling is the size of eQVzz/h, for the isotope's tabulated quadrupole moment Q (Stone, IAEA, INDC(NDS)-0833, 2021).", "The gradient at Ni is less sure than the known error says. In our repeats of gradients over 0.3 × 10²¹ V/m² that passed our other checks, our DFT code's and VASP's sizes differed by over a quarter at 17 of 48 sites of Ni and 12 of 44 of Ir, against 4% of all others."], "caution": "Some of these results are doubtful; see the notes after them.", "structure": {"cell": {"a": 5.43, "b": 7.594, "c": 5.302}, "sites": [["Y", "4d", 0.1477, 0.0987, 0.25], ["Ni", "4d", 0.3617, 0.4672, 0.25], ["Al", "4c", 0.6226, 0.25, 0]], "relaxed_in": "r²SCAN", "starting_structure": "a calculated one from the Alexandria database"}, "values": {"sites": {"Y": {"Vzz_1e21_V_per_m2": -4.13, "asymmetry": 0.58}, "Ni": {"Vzz_1e21_V_per_m2": -1.53, "asymmetry": 0.63, "isotope": "61Ni", "quadrupole_coupling_size_MHz": 5.98, "highest_NQR_line_MHz": 3.18}, "Al": {"Vzz_1e21_V_per_m2": -1.82, "asymmetry": 0.17, "Vzz_axis": "at 23° to its shortest bond (to Ni)", "isotope": "27Al", "quadrupole_coupling_size_MHz": 6.47, "highest_NQR_line_MHz": 1.93}}}, "ground_state": {"method": "r²SCAN", "program": "our DFT code", "energy_above_hull_meV_per_atom": 17, "magnetic_order": "none"}, "notes_on_the_results": {"notes": ["By Löwdin's projections, Al's p orbital along the axis of Vzz holds 0.94 electrons, and the two across it 0.82 each on average. These counts move charge from anions to cations, so they compare only between sites with like neighbours, and to about 0.03 electron. In our tests an imbalance of under 0.2 electron followed the gradient poorly.", "At Y and Ni, a coarser mesh of k-points may change the gradient by up to a quarter, or by 0.04 × 10²¹ V/m² where it is small.", "The remaining notes are on the crystal's structure and ground state.", "The crystal lies 17 meV per atom above another structure of this formula, one built by analogy with a form of YNiGa, in space group Pnma.", "Another structure of this formula, one from the Materials Project in space group P-62m, lies 8 meV per atom below the crystal."]}, "run_times": {"this_property": ["Our DFT code, r²SCAN single point with electric field gradients, 2 runs (12 atoms): 5 s (420 k-points) and 19 s (840 k-points) on 16 vCPUs.", "Our DFT code, r²SCAN single point (12 atoms, 420 k-points): 7 s on 16 vCPUs (AMD EPYC).", "Together these used 8.3 vCPU-minutes."]}}